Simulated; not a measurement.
{"formula": "YFe3", "space_group": "R-3m", "property": "relaxed structure and ground state", "method": {"name": "vdW-DF2", "program": "VASP 6.6.1", "in_general": "The crystal is relaxed with density functional theory in VASP, a plane-wave PAW code, using vdW-DF2, a nonlocal van der Waals functional, with spin. DFT starts from a learned potential's guess (PET-MAD or PET-OMat) where that lies near the starting structure, and from the starting structure too where the guess goes far. A few collinear magnetic orders are tried wherever a moment survives, and the relaxation keeps the starting symmetry unless such an order lowers it. All this is at 0 K, for perfectly ordered crystals, without zero-point energy, spin–orbit coupling or a Hubbard U. VASP gives the energies, forces and stresses, and our own optimiser moves the atoms and the cell, with the stress corrected for the finite cutoff.", "caveats": ["This functional's exchange is a GGA's, which makes a magnetic insulator's gap far too narrow, or closes it. In our test rev-vdW-DF2 gave NiCl₂ 1.0 eV, where HSE06 gave 4.2."]}, "notes": ["This functional's exchange is a GGA's, which makes a magnetic insulator's gap far too narrow, or closes it. In our test rev-vdW-DF2 gave NiCl₂ 1.0 eV, where HSE06 gave 4.2."], "values": {"volume_Å3_per_atom": 16.18, "density_g_per_cm3": 6.58, "formation_energy_eV_per_atom": -0.13, "band_gap_eV": 0.0, "magnetic_order": "ferromagnetic", "net_spin_moment_μB_per_formula_unit": 5.68, "largest_atomic_spin_moment_μB": 2.31}, "structure": {"cell": {"a": 5.212, "c": 24.757}, "sites": [["Y", "3a", 0, 0, 0], ["Y", "6c", 0, 0, 0.1417], ["Fe", "3b", 0, 0, 0.5], ["Fe", "6c", 0, 0, 0.3326], ["Fe", "18h", 0.1662, 0.8338, 0.4146]], "relaxed_in": "vdW-DF2", "starting_structure": "a calculated one from the Materials Project", "before_relaxation": {"space_group": "R-3m", "cell": {"a": 5.147, "c": 24.315}, "sites": [["Y", "3a", 0, 0, 0], ["Y", "6c", 0, 0, 0.142], ["Fe", "3b", 0, 0, 0.5], ["Fe", "6c", 0, 0, 0.3326], ["Fe", "18h", 0.166, 0.834, 0.4143]]}}, "notes_on_the_results": {"notes": ["Relaxed YFe₃: space group R-3m, 12 atoms in the primitive cell, 16.18 Å³ per atom, 6.58 g/cm³", "Neighbours: Y1 has 18 Fe (6 at 3.01 and 12 at 3.29 Å) and 2 Y at 3.51 Å. Y2 has 12 Fe (6 at 3.01, 3 at 3.07 and 3 at 3.12 Å) and 4 Y (3 at 3.25 and 1 at 3.51 Å). Fe1 has 6 Fe at 2.59 Å and 6 Y at 3.07 Å [icosahedron]. Fe2 has 9 Fe (3 at 2.50, 3 at 2.52 and 3 at 3.01 Å) and 3 Y at 3.01 Å. Fe3 has 7 Fe at 2.50 to 2.61 Å and 5 Y (2 at 3.01, 1 at 3.12 and 2 at 3.29 Å) [icosahedron].", "Formation energy: −0.130 eV per atom, from hcp Y (space group P6_3/mmc) and ferromagnetic bcc Fe (space group Im-3m).", "Magnetism: ferromagnetic, with a net moment of 5.68 μB per formula unit (μ₀M = 1.023 T). The moments within atomic spheres, whose radii are about 0.4 of each atom's shortest bond and so grow with it, are Y1 −0.26, Y2 −0.33, Fe1 1.98, Fe2 2.31, Fe3 2.14 μB. The opposed moments on Y are too small to count in the order's name, and over 0.5 μB they would make it ferrimagnetic.", "This is the lowest state found from 20 collinear starts. On the structure relaxed from parallel spins, rougher runs with fewer k-points give the states these energies in meV per Fe, by the share of pairs that are opposed: parallel, 0; none of Fe2–Fe3 at 2.50 Å, all at 2.52 Å and none of Fe1–Fe3 at 2.59 Å, +53; all of Fe2–Fe3 at 2.50 Å, none at 2.52 Å and none of Fe1–Fe3 at 2.59 Å, +62. With the full k-points, the best other state lies 54 meV per Fe higher. The list leaves out further states, from +71 up.", "Band gap (vdW-DF2): none, so it is a metal. The density of states at the Fermi level, averaged over about 0.1 eV, is 1.05 per eV per atom. Its spin polarisation is 0%."]}, "run_times": {"this_calculation": ["VASP, vdW-DF2 single point, 19 runs (12 atoms): from 2.1 min (36 k-points, spin-polarised, light settings) to 20 min (240 k-points, spin-polarised) on 16 vCPUs, summing to 2.8 h.", "VASP, vdW-DF2 single point, 6 runs (24 atoms, spin-polarised): from 19 min to 2.1 h (both of those: 98 k-points, light settings) on 32 vCPUs (AMD EPYC), summing to 6.2 h.", "The learned potential PET-OMat, finite-difference Hessian to precondition DFT's relaxation, 5 runs: from 10 s to 14 s (both of those: 12 atoms) on 4 vCPUs, summing to 61 s.", "VASP, vdW-DF2 relaxation, 4 runs (12 atoms, spin-polarised): from 45 min (256 k-points, 3 steps) to 3.2 h (108 k-points, 5 steps) on 16 vCPUs, summing to 7.6 h.", "VASP, vdW-DF2 relaxation, with its SCF unconverged, 2 runs (24 atoms, 64 k-points, spin-polarised): 83 min to 2.5 h each on 32 vCPUs (AMD EPYC).", "VASP, vdW-DF2 relaxation, with its SCF unconverged (12 atoms, 108 k-points, spin-polarised): 2.3 h on 16 vCPUs (AMD EPYC).", "VASP, check of an input that wasn't run, unfinished: 2 s on 32 vCPUs (AMD EPYC).", "VASP, check of an input that wasn't run, unfinished: 2 s on 16 vCPUs (Intel Xeon).", "VASP, vdW-DF2 single point with band energies (12 atoms, 256 k-points, bands at 90 k-points, spin-polarised): 26 min on 16 vCPUs (AMD EPYC).", "Together these used 535 vCPU-hours."]}}